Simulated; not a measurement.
{"formula": "Sr3MgPtO6", "space_group": "R-3c", "property": "point defect", "of": {"defect": "Pt on Mg's site"}, "method": {"name": "r²SCAN supercell at one k-point, searched from several starting structures in PBEsol, corrected for its size, and set against HSE06's band edges", "program": "VASP 6.6.1, with our DFT code for the band edges and the permittivity, and pydefect 0.10.1 for the correction"}, "notes": ["Charges from +4 to −4 were calculated, in a supercell of 66 atoms whose images lie 9.6 Å apart. There, at one mean-value k-point, away from Γ, VASP relaxed 32 defect structures with PBEsol, and then, with r²SCAN, the best at each charge that the defect held. A relaxation stops, often at its first step in the second functional, once it is predicted to gain under 4 meV more in the first or 8 meV in the second, and that gain is counted. One that runs out of steps may have up to 50 meV left. The size correction (after Kumagai and Oba) uses a static permittivity of 11.6 to 11.9 by axis.", "The band edges are HSE06's, by our DFT code, 4.5 eV apart. Aligned by the mean electrostatic potential, HSE06's valence-band top lies 0.89 eV below r²SCAN's, and its conduction-band bottom 0.49 eV above r²SCAN's, whose gap is 3.11 eV with the supercell's settings. These values leave out spin–orbit coupling, which narrows the ground state's gap by 0.07 eV. Unless it is said below, a deep level stays put while those edges move, so its depth changes by that edge's shift.", "Each charge's spin was chosen at a k-point that splits degenerate levels, and in PBEsol unless another came close there, so a higher one may be the true one. Only the nearest neighbours are listed, so longer bonds may be left out.", "The remaining notes are on the crystal's structure and ground state.", "In our tests on compounds of Rh, Ir, Pd, Pt or Au with oxygen or a halogen, the gap in r²SCAN was typically 30 to 50% narrower than HSE06's, which may itself be too wide."], "caution": "Some of these results are doubtful; see the notes after them.", "values": {"stable_charges": null, "transition_levels": null, "formation_energy_with_fermi_level_at_valence_band_top_eV": null, "formation_energy_with_fermi_level_in_mid_gap_eV": null}, "structure": {"cell": {"a": 9.637, "c": 11.114}, "sites": [["Sr", "18e", 0.3655, 0, 0.25], ["Mg", "6a", 0, 0, 0.25], ["Pt", "6b", 0, 0, 0], ["O", "36f", 0.0211, 0.1724, 0.3841]], "relaxed_in": "r²SCAN", "starting_structure": "a measured one from the Crystallography Open Database"}, "ground_state": {"method": "r²SCAN", "program": "our DFT code", "energy_above_hull_meV_per_atom": 0, "magnetic_order": "none"}, "notes_on_the_results": {"notes": ["The defect's levels aren't settled, since at a charge of −1, −2 and −4 a run didn't finish or didn't settle.", "The study goes on without counting those runs of the defect, so none of the numbers below is settled. As the Fermi level rises through the gap, the defect's charge goes from +2 to +1, then 0, then −1, then −2, then −3, then −4. (+2/+1) lies 0.59 eV above the valence-band top and 3.90 eV below the conduction-band bottom. (+1/0) lies 0.90 eV above the valence-band top and 3.59 eV below the conduction-band bottom. (0/−1) lies 3.52 eV above the valence-band top and 0.97 eV below the conduction-band bottom. (−1/−2) lies 3.66 eV above the valence-band top and 0.83 eV below the conduction-band bottom. (−2/−3) lies 3.77 eV above the valence-band top and 0.72 eV below the conduction-band bottom. (−3/−4) lies 4.22 eV above the valence-band top and 0.27 eV below the conduction-band bottom.", "At a charge of +2, it has 6 O at 2.08 Å, where Mg had 6 O at 2.16 Å. At a charge of +1, with one unpaired electron and 32% of the atoms' spin on one Pt, it has 4 O at 2.03 Å, where Mg had 6 O at 2.16 Å (of which 2 O are now 2.89 Å away), and lies 0.6 Å off the site. At a charge of 0, it has 4 O at 2.05 Å, where Mg had 6 O at 2.16 Å (of which 2 O are now 3.02 Å away), and lies 0.8 Å off the site. At a charge of −1, with one unpaired electron and 67% of the atoms' spin on one Pt, it has 4 O at 2.09 to 2.35 Å, where Mg had 6 O at 2.16 Å (of which 2 O are now 3.05 Å away), and lies 0.8 Å off the site. At a charge of −2, it has 3 O at 1.98 to 2.29 Å, where Mg had 6 O at 2.16 Å (of which 3 O are now 2.80 to 3.14 Å away), and lies 0.9 Å off the site, and one O atom has moved 0.7 Å away from the defect's site.", "Formation energy, not settled: 0.54 eV with the Fermi level in mid-gap (−0.95 eV at the valence-band top and −2.24 eV at the conduction-band bottom), under the conditions of growth that favour the defect most, with chemical potentials, counted from the elements at 0 K, of 0.00 eV for Pt and −4.89 eV for Mg, in equilibrium with solid Sr₃Pt₂O₆ (structure by analogy). Under the conditions that favour it least, it costs 1.48 eV more. Where the energy is below zero, the defect would form until it had moved the Fermi level.", "At a charge of −1 the defect can capture a hole from the valence-band top, which frees 3.52 eV. Its luminescence isn't settled, since its levels aren't, so these numbers are only for information. The atoms then move, by 18.8 amu^½ Å in mass-weighted distance, and give 1.52 eV to phonons, so the emission peaks at 2.00 eV. Of that relaxation, 0.30 eV is the correction for the cell's size, mostly for the ions' polarisation beyond it. The motion and its forces are only those within the cell. By the forces that set off that motion, the phonons' mean energy is 48 meV, and so the Huang–Rhys factor is 32. That makes the band 0.64 eV wide at half its height in the cold, and 0.74 eV at 300 K. The two states' parabolas cross 0.66 eV up, which is the classical barrier to capture without light. Any error in HSE06's gap passes into these energies.", "At a charge of −1, −2 and −4 at least one starting structure didn't settle, or rearranged the whole cell, and is left out. Where Pt has a partly filled d or f shell, its levels are less sure, since r²SCAN misplaces such a shell. That near the conduction-band bottom, and at so high a charge, (−3/−4) may not lie in the gap at all, given the error of the correction for the cell's size."], "on_the_method": {"known_error": "This sort of defect wasn't checked systematically, but donors' levels deeper than 0.1 eV were 0.4 eV from measured ones on average, and anion vacancies' 0.6 eV; formation energies were 0.5 eV off for Schottky and Frenkel pairs, nearly all in halides, and a like calculation of neutral oxygen vacancies was 0.8 eV off."}}, "run_times": {"this_property": ["Our DFT code, r²SCAN single point (22 atoms, 32 k-points): 12 s on 4 vCPUs (AMD EPYC).", "Our DFT code, HSE06 single point with band energies (22 atoms, 3×3×3 k-mesh, bands at 3 k-points): 65 s on 16 vCPUs (AMD EPYC).", "Our DFT code, r²SCAN single point with band energies (22 atoms, 80 k-points, bands at 4 k-points): 21 s on 4 vCPUs (AMD EPYC).", "Our DFT code, r²SCAN DFPT Γ-point phonons, permittivity and Born charges with their ground state (22 atoms, 32 k-points, further k-points of its own for the field's response): 38 s on 16 vCPUs (AMD EPYC).", "pydefect, finite-size charge corrections, 27 runs: 2 to 3 s each on 4 vCPUs (AMD EPYC), summing to 57 s.", "Its runs, timed or not, include those on the perfect crystal, and any on an element, but not those behind its hull of competing phases."]}}